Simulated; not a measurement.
{"formula": "BaSrSn2Se4", "space_group": "P2/m", "property": "electronic permittivity and Born charges", "method": {"name": "HSE06 perturbation theory, with the ions held, on the structure from r²SCAN+rVV10", "program": "dft", "known_error": "In our tests of HSE06 on 19 crystals without moments, the electronic permittivity was typically 2% from the measured one, and at worst 35% too low."}, "notes": ["The indices and the reflectance, at normal incidence, hold well below the gap and above the vibrations, and the polarisability is by Clausius and Mossotti's relation. A single permittivity is a mean over directions, and the single index and the reflectance follow from the mean electronic permittivity. The principal indices are listed lowest first, and the birefringence is their spread.", "Tensors have x along a and y in the plane of a and b, and a Born tensor is that of the atom at its site's listed position, with a row for each direction of the field. An element's sites are numbered in the structure's order.", "The values leave out spin–orbit coupling.", "The remaining notes are on the crystal's structure and ground state.", "The gap in r²SCAN+rVV10 is typically 20 to 30% too narrow, by our tests."], "caution": "Some of these results are doubtful; see the notes after them.", "values": {"electronic_permittivity": 8.17, "refractive_index": 2.86, "principal_refractive_indices": [2.696, 2.931, 2.939], "birefringence": 0.243, "reflectance_below_the_gap": 0.232, "electronic_polarisability_Å3_per_formula_unit": 40.9, "electronic_permittivity_tensor": [[8.64, 0, 0], [0, 8.59, 0], [0, 0, 7.27]], "born_charges_e": [{"site": "Ba", "mean": 2.62, "tensor": [[2.27, 0, 0.02], [0, 2.22, 0], [0.02, 0, 3.36]]}, {"site": "Sr", "mean": 2.62, "tensor": [[2.27, 0, -0.01], [0, 2.3, 0], [-0.01, 0, 3.29]]}, {"site": "Sn1", "mean": 3.8, "tensor": [[4.57, 0, 0.07], [0, 4.4, 0], [0.05, 0, 2.44]]}, {"site": "Sn2", "mean": 3.89, "tensor": [[4.45, 0, -0.06], [0, 4.62, 0], [-0.04, 0, 2.59]]}, {"site": "Se1", "mean": -3.23, "tensor": [[-3.42, 0, 0.03], [0, -3.35, 0], [0.07, 0, -2.91]]}, {"site": "Se2", "mean": -3.24, "tensor": [[-3.36, 0, -0.03], [0, -3.43, 0], [-0.07, 0, -2.92]]}]}, "structure": {"cell": {"a": 7.642, "b": 4.406, "c": 7.652, "beta": 109.38}, "sites": [["Ba", "1a", 0, 0, 0], ["Sr", "1e", 0.5, 0.5, 0], ["Sn", "1f", 0, 0.5, 0.5], ["Sn", "1g", 0.5, 0, 0.5], ["Se", "2m", 0.2537, 0, 0.74], ["Se", "2n", 0.2622, 0.5, 0.2644]], "relaxed_in": "r²SCAN+rVV10", "starting_structure": "a calculated one from the Alexandria database"}, "ground_state": {"method": "r²SCAN+rVV10", "program": "dft", "energy_above_hull_meV_per_atom": 104, "magnetic_order": "none"}, "notes_on_the_results": {"notes": ["Those differ slightly, which adds to the error of any difference between the runs, and can by itself fail a check.", "The field's first k-mesh was too coarse, so HSE06's response is from a finer one.", "Where the gap without exact exchange is narrow or closed, as it is here, HSE06's electronic permittivity can be far off.", "The structure's stability wasn't tested in HSE06. In r²SCAN+rVV10 a vibration at Γ is imaginary, at 30i cm⁻¹."]}, "run_times": {"this_property": ["HSE06 single point (8 atoms, 32 k-points): 18 s on 16 vCPUs (Intel Xeon).", "HSE06 DFPT permittivity and Born charges with their ground state (8 atoms, 32 k-points): 19 min on 16 vCPUs (Intel Xeon).", "r²SCAN DFPT permittivity and Born charges with their ground state (8 atoms, 32 k-points): 82 s on 16 vCPUs (Intel Xeon).", "r²SCAN DFPT permittivity and Born charges with their ground state (8 atoms, 96 k-points, further k-points of its own for the field's response): 42 s on 16 vCPUs (Intel Xeon).", "HSE06 DFPT permittivity and Born charges with their ground state (8 atoms, 128 k-points, further k-points of its own for the field's response): 6.0 min on 32 vCPUs (Intel Xeon).", "Together these used 8.9 vCPU-hours."]}}